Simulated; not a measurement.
{"material": "amorphous Ge₁₉In₁₁Se₇₀", "family": "selector and phase-change alloys", "design": {"base": "Se", "second": "In", "second_percent": 11, "third": "Ge", "third_percent": 19, "fourth": null, "fourth_percent": 0}, "nominal_atomic_percent": {"Ge": 19.0, "In": 11.0, "Se": 70.0}, "method": "One cell of this glass, which learned potentials quenched from the melt and DFT then relaxed. One cell's values scatter about the glass's. The melts were cooled under a load, which was chosen to bring six trial glasses near their measured densities. So fast a quench leaves more disorder than a real glass has, and the composition may really crystallise or unmix. VASP then calculated the cells in r²SCAN+rVV10 at one k-point, without spin. A cell counts as relaxed if no force is over 0.15 eV/Å. A learned potential proposes how the ions follow a strain or a field, and directions in which it slides are pinned. That can leave one cell's modulus a fifth too high. The moduli are Voigt's averages, an upper bound. Neighbours are counted within 0.4 Å of the sum of their covalent radii but not across four-membered rings, and their means are over the atoms. The mean bond length averages each kind of bond's median. The formation energy is from the elements' crystals and molecules, whose runs had their own cutoff and k-meshes, with no correction. The electrons' responses are plain r²SCAN's. The spectrum is of independent electrons on a finer mesh, with the empty bands raised by HSE06's shift. Tauc's line is fitted where α is 100,000 to 400,000 per cm. The index is at 1550 nm, from that spectrum alone. The index leaves out the defects' absorption, below the Tauc gap or under 0.25 eV in r²SCAN. A nearly gapless cell's index can be a fifth from the others'.", "check_against_measurements": {"summary": "Against measurements on chalcogenide films and glasses, this method's mean error, and its root-mean-square error in a change, were: density 3% low and 4% (32 cases, and 1 with no value); Young's modulus 14% low and 20% (32 cases); index 7% high and 11% (18 cases); dielectric constant κ 4% high and 24% (8 cases, and 2 with no value); Tauc gap 22% low and 29% (27 cases). Over amorphous materials of all sorts, they were 1% high and 2% for 50 bond lengths, and 1% high and 13% for 53 coordination numbers. Between like materials the Tauc gap did no better than predicting no change. There were too few cases to judge dielectric constant κ. No formation energy or thermal conductivity was compared.", "properties": {"density": {"bar": "met", "least_change_taken_as_resolved": "10%"}, "Young's modulus": {"bar": "missed, with an error in a change of 20%, against a bar of 13% and 44% for predicting no change", "least_change_taken_as_resolved": "22%"}, "refractive index": {"bar": "missed, with an error in a change of 11%, against a bar of 3.5% and 22% for predicting no change", "least_change_taken_as_resolved": "13%"}, "mean bond length": {"bar": "missed, with an error in a change of 2.7% among films, against a bar of 2% and 22% for predicting no change", "least_change_taken_as_resolved": "4%"}, "mean coordination number": {"bar": "missed, with an error in a change of 13% (15% among films), against a bar of 10% and 69% for predicting no change", "least_change_taken_as_resolved": "17%"}}, "failed": {"Tauc gap, between like materials": "an error in a change of 29%, against a bar of 9% and 24% for predicting no change"}}, "atoms_in_the_cell": {"Ge": 19, "In": 12, "Se": 71}, "density_g_per_cm3": 4.629, "youngs_modulus_gpa": 18.44, "mean_coordination": 2.784, "mean_bond_length_angstrom": 2.477, "formation_energy_ev_per_atom": -0.264, "bulk_modulus_gpa": 16.048, "shear_modulus_gpa": 7.046, "failures": [], "structure_from_the_learned_potential": {"cubic_cell_side_angstrom": 14.269, "positions_angstrom": {"Ge": [[5.001, 2.158, 6.107], [8.259, 10.735, 10.81], [12.587, 0.359, 3.163], [8.523, 11.017, 7.028], [11.919, 7.662, 13.994], [2.611, 6.928, 1.485], [0.252, 1.44, 12.495], [0.076, 9.376, 2.515], [9.745, 5.51, 13.52], [10.67, 2.317, 7.499], [8.691, 13.943, 12.463], [4.225, 4.46, 13.717], [8.377, 7.768, 8.701], [6.406, 12.66, 0.155], [13.036, 3.017, 4.527], [11.486, 0.747, 10.531], [6.973, 5.101, 11.157], [2.395, 1.383, 0.379], [8.157, 0.222, 5.919]], "In": [[10.743, 8.087, 5.932], [13.988, 7.777, 10.462], [4.825, 11.117, 9.85], [11.399, 10.935, 4.404], [4.284, 10.334, 1.989], [1.275, 13.809, 9.804], [3.491, 13.186, 7.021], [2.29, 2.22, 4.221], [1.598, 10.505, 8.344], [8.314, 3.99, 5.7], [1.294, 8.791, 13.499], [14.187, 6.78, 7.247]], "Se": [[7.725, 12.21, 8.977], [8.237, 6.001, 4.098], [12.916, 6.941, 5.075], [13.577, 0.792, 5.258], [4.046, 10.358, 7.497], [12.173, 1.173, 12.745], [3.974, 7.37, 6.263], [6.29, 0.627, 7.38], [2.337, 8.203, 11.163], [1.022, 2.05, 10.377], [10.091, 6.471, 7.801], [7.284, 9.001, 6.96], [12.12, 5.34, 13.571], [7.776, 12.261, 5.125], [10.89, 10.69, 7.089], [12.284, 8.297, 1.984], [2.587, 4.938, 12.012], [0.945, 10.759, 0.815], [0.814, 6.399, 0.085], [2.353, 10.605, 10.941], [9.54, 7.838, 13.906], [7.22, 0.156, 1.544], [3.956, 13.627, 9.639], [3.786, 4.907, 1.76], [9.666, 9.159, 3.871], [13.658, 9.255, 8.324], [8.828, 4.167, 0.991], [9.144, 1.037, 10.612], [4.139, 12.397, 0.456], [0.697, 2.975, 14.244], [6.218, 9.922, 11.621], [1.69, 13.926, 13.15], [5.75, 3.125, 10.598], [6.4, 6.705, 9.478], [5.713, 4.352, 6.799], [9.96, 5.294, 2.704], [6.764, 10.109, 2.637], [9.727, 9.024, 10.173], [1.98, 0.299, 2.458], [7.731, 10.683, 0.58], [4.585, 2.116, 13.986], [12.923, 9.147, 12.411], [3.923, 4.468, 10.046], [12.389, 2.375, 9.076], [11.992, 12.856, 9.668], [13.791, 13.409, 1.577], [3.974, 8.409, 0.247], [9.153, 0.722, 0.292], [10.318, 0.038, 6.903], [2.442, 6.522, 7.817], [11.944, 2.499, 2.483], [8.338, 1.815, 4.228], [11.46, 4.022, 6.002], [4.548, 5.46, 5.05], [9.665, 11.765, 12.438], [6.396, 13.664, 12.258], [4.909, 2.202, 3.792], [3.133, 10.754, 4.252], [1.771, 7.907, 3.471], [8.668, 3.308, 8.174], [10.61, 13.182, 3.16], [6.144, 5.808, 13.275], [2.803, 1.719, 6.832], [9.3, 4.751, 11.326], [0.864, 12.83, 7.379], [0.722, 4.275, 4.285], [4.088, 12.907, 4.518], [13.745, 5.491, 9.485], [13.783, 12.336, 11.072], [13.959, 10.757, 4.406], [11.609, 12.219, 1.231]]}}, "structure_relaxed_by_dft": {"cubic_cell_side_angstrom": 14.423, "positions_angstrom": {"Ge": [[5.113, 2.275, 6.124], [8.349, 10.801, 10.931], [12.803, 0.299, 3.298], [8.62, 11.128, 7.161], [12.148, 7.793, 14.075], [2.67, 7.028, 1.453], [0.251, 1.453, 12.636], [0.092, 9.388, 2.552], [9.952, 5.636, 13.561], [10.761, 2.27, 7.648], [8.817, 13.974, 12.606], [4.308, 4.506, 13.9], [8.436, 7.851, 8.777], [6.421, 12.754, 0.166], [13.164, 3.016, 4.617], [11.631, 0.71, 10.691], [7.07, 5.155, 11.254], [2.409, 1.423, 0.389], [8.274, 0.196, 5.995]], "In": [[10.428, 7.672, 5.51], [14.154, 7.992, 10.456], [4.984, 11.371, 9.898], [11.52, 10.929, 4.721], [3.838, 10.599, 1.86], [1.379, 14.031, 9.927], [3.678, 13.471, 7.125], [2.308, 2.351, 4.347], [1.708, 10.747, 8.371], [8.559, 3.93, 5.736], [1.377, 8.829, 13.562], [14.018, 6.833, 7.286]], "Se": [[7.801, 12.329, 9.124], [8.607, 5.975, 4.066], [12.884, 6.924, 4.99], [13.811, 0.829, 5.374], [4.19, 10.675, 7.499], [12.334, 1.132, 12.905], [3.739, 7.297, 6.647], [6.332, 0.638, 7.38], [2.378, 8.323, 11.156], [1.021, 2.117, 10.527], [10.127, 6.563, 7.815], [7.344, 9.111, 7.056], [12.332, 5.469, 13.605], [7.836, 12.382, 5.265], [10.952, 10.822, 7.292], [12.443, 8.423, 1.923], [2.679, 5.056, 12.233], [1.05, 10.782, 0.853], [0.855, 6.465, 0.086], [2.46, 10.734, 10.974], [9.758, 7.955, 14.05], [7.506, 14.352, 1.591], [4.07, 13.876, 9.817], [3.856, 5.017, 1.776], [9.667, 9.433, 3.806], [13.922, 9.436, 8.259], [9.127, 4.209, 0.887], [9.272, 1.0, 10.812], [4.15, 12.845, 0.579], [0.699, 2.989, 14.404], [6.272, 10.004, 11.667], [1.714, 14.11, 13.313], [5.841, 3.18, 10.681], [6.462, 6.782, 9.597], [5.936, 4.466, 6.751], [10.32, 5.244, 2.609], [6.386, 10.332, 2.73], [9.809, 9.098, 10.258], [1.897, 0.43, 2.527], [7.356, 10.58, 0.654], [4.63, 2.15, 14.263], [13.186, 9.331, 12.548], [3.99, 4.522, 10.22], [12.474, 2.382, 9.23], [12.239, 13.003, 9.809], [14.032, 13.529, 1.702], [4.029, 8.536, 0.194], [9.369, 0.557, 0.291], [10.421, 0.002, 7.007], [2.085, 6.222, 7.904], [12.052, 2.409, 2.596], [8.407, 1.76, 4.259], [11.567, 3.985, 6.131], [4.605, 5.695, 5.182], [9.749, 11.794, 12.612], [6.496, 13.774, 12.443], [4.912, 2.215, 3.806], [3.015, 11.156, 4.318], [1.86, 7.987, 3.473], [8.707, 3.219, 8.249], [10.875, 13.203, 3.326], [6.311, 5.724, 13.458], [2.926, 1.872, 6.947], [9.437, 4.906, 11.368], [1.009, 13.108, 7.457], [0.647, 4.356, 4.338], [4.058, 13.198, 4.457], [13.445, 5.727, 9.613], [14.05, 12.53, 11.207], [14.114, 10.701, 4.483], [11.837, 12.327, 1.338]]}}, "run_times": ["melt and quench on a learned NEP in LAMMPS, and an anneal on PET-MAD-S 1.6, 6 runs (98 to 102 atoms): 1,070 to 1,215 s each on 4 vCPUs (AMD EPYC, Intel Xeon).", "r²SCAN+rVV10 relaxation in VASP, 6 runs (98 to 102 atoms): 336 to 1,359 s each on 16 vCPUs (AMD EPYC, Intel Xeon).", "r²SCAN response to a field in VASP, with no result: 133 s on 16 vCPUs (AMD EPYC).", "r²SCAN+rVV10 elastic constants in VASP, 6 runs (98 to 102 atoms): 740 to 1,431 s each on 16 vCPUs (AMD EPYC, Intel Xeon).", "HSE06 levels in VASP, 4 runs (98 to 102 atoms): 166 to 1,020 s each on 16 vCPUs (AMD EPYC, Intel Xeon).", "r²SCAN optical spectrum in VASP, 4 runs (98 to 102 atoms): 625 to 934 s each on 16 vCPUs (AMD EPYC, Intel Xeon).", "r²SCAN response to a field in VASP, 3 runs (98 to 102 atoms): 1,197 to 2,136 s each on 16 vCPUs (AMD EPYC, Intel Xeon).", "r²SCAN+rVV10 force constants in VASP, 3 runs (98 to 102 atoms): 457 to 662 s each on 16 vCPUs (AMD EPYC, Intel Xeon)."]}